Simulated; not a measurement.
{"formula": "CoCu", "space_group": "P-3m1", "property": "plasma frequency and Fermi velocity", "method": {"name": "r²SCAN", "program": "The DFT code and BoltzTraP2 26.3.1", "known_error": "In our tests on 28 metals, its plasma frequencies missed the measured ones by 13% in the median and were mostly too high, most of all in the magnets Fe and FeSn, at 1.7 and 2.6 times the measured."}, "notes": ["BoltzTraP2 interpolated the bands from 3737 irreducible k-points. The sums over the Fermi surface are at 300 K, without spin–orbit coupling. The plasma frequency is Drude's, unscreened. All electrons are taken to have one mean free path λ, which isn't calculated. Correlations that make electrons heavier are left out.", "These are the figures of the magnetic order that is given, and can change much with that order.", "The remaining notes are on the crystal's structure and ground state.", "r²SCAN puts the magnetic metals Cr, Fe and Co too low in energy beside many of their compounds, so one that has been made can seem unstable, most of all where that element is among its competing phases.", "r²SCAN can give a metal moments that are too large, or that the real one lacks, and can choose the wrong order."], "caution": "The crystal's structure or ground state is in some doubt; see the notes after the results.", "structure": {"cell": {"a": 2.493, "c": 12.374}, "sites": [["Co", "1a", 0, 0, 0], ["Co", "2d", "1/3", "2/3", 0.1616], ["Cu", "1b", 0, 0, 0.5], ["Cu", "2d", "1/3", "2/3", 0.6688]], "relaxed_in": "r²SCAN", "starting_structure": "a calculated one from the Open Quantum Materials Database"}, "values": {"plasma_frequency_eV": 5.37, "rms_fermi_velocity_1e5_m_per_s": 4.47, "resistivity_times_mean_free_path_1e-16_ohm_m2": 8.83, "lowest_plasma_frequency_eV": 3.24, "highest_plasma_frequency_eV": 6.16, "resistivity_times_mean_free_path_along_best_axis_1e-16_ohm_m2": 6.82, "resistivity_times_mean_free_path_along_worst_axis_1e-16_ohm_m2": 21.5}, "ground_state": {"method": "r²SCAN", "program": "dft", "energy_above_hull_meV_per_atom": 52, "magnetic_order": "antiferromagnetic", "kind_of_order_is_decided_in_this_method": false}, "notes_on_the_results": {"notes": ["The plasma frequency is 6.16 eV in the ab plane and 3.24 along c, with a root mean square of 5.37. On their own k-mesh, these sums have 0.61 states per eV and atom at the Fermi level.", "The resistivity times λ is 6.82 × 10⁻¹⁶ Ω m² in the ab plane and 21.5 along c, with a harmonic mean of 8.83.", "The remaining notes are on the crystal's structure and ground state.", "Another structure of this formula, one from OQMD in space group P3m1, lies 10 meV per atom below the crystal.", "The magnetic order is undecided, since the lowest states are too close to rank with confidence."]}, "run_times": {"this_property": ["r²SCAN single point with band energies, 23 runs (12 atoms, 800 k-points, spin-polarised): from 15 s (bands at 169 k-points) to 89 s (bands at 340 k-points) on 16 vCPUs, summing to 18 min.", "BoltzTraP2, band interpolation and Boltzmann transport, 4 runs (12 atoms, 22 bands): from 17 s (80 irreducible k-points) to 28 s (1,171 irreducible k-points) on 4 vCPUs (AMD EPYC), summing to 87 s.", "BoltzTraP2, band interpolation and Boltzmann transport (12 atoms, 22 bands, 3,737 irreducible k-points): 66 s on 32 vCPUs (AMD EPYC).", "Together these used 5.6 vCPU-hours."]}}